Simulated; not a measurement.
{"formula": "EuAl2Cl8", "space_group": "P2/c", "property": "effective masses", "method": {"name": "r²SCAN+rVV10 without spin–orbit coupling or phonons, as the bare bands' conductivity masses, averaged over each edge's carriers at 300 K", "program": "The DFT code and BoltzTraP2 26.3.1", "known_error": "Our tests don't cover masses that fail their checks, or that are from a gap under 0.1 eV."}, "notes": ["Values are capped at 50 mₑ. A heavier mass is only rough, and the interpolation's noise can make it far too light.", "r²SCAN+rVV10 puts europium's filled 4f states too high, so the holes here may be theirs where a real crystal's aren't.", "The remaining notes are on the crystal's structure and ground state.", "r²SCAN can make the volume of a compound of divalent Eu 5% too small.", "r²SCAN puts europium's filled 4f states too high, so the real gap may be much wider than r²SCAN's.", "r²SCAN+rVV10 can choose the wrong magnetic order, or give one to a crystal that really has none."], "caution": "Some of these results are doubtful; see the notes after them.", "values": {"electron_mass_mₑ": null, "hole_mass_mₑ": null}, "structure": {"cell": {"a": 6.687, "b": 6.927, "c": 12.783, "beta": 92.29}, "sites": [["Eu", "2e", 0, 0.1696, 0.25], ["Al", "4g", 0.1807, 0.2559, 0.9137], ["Cl", "4g", 0.1242, 0.1697, 0.6185], ["Cl", "4g", 0.2645, 0.4924, 0.3278], ["Cl", "4g", 0.2329, 0.327, 0.076], ["Cl", "4g", 0.351, 0.0086, 0.8676]], "relaxed_in": "r²SCAN+rVV10", "starting_structure": "a calculated one from the Materials Project"}, "ground_state": {"method": "r²SCAN+rVV10", "program": "dft", "energy_above_hull_meV_per_atom": 0, "magnetic_order": "ferromagnetic", "kind_of_order_is_decided_in_this_method": false}, "notes_on_the_results": {"notes": ["Carrier masses, by BoltzTraP2 on the DFT code's bands in r²SCAN+rVV10 without spin–orbit coupling, whose gap is 1.83 eV. They are averaged over the carriers in all of a band edge's valleys at 300 K, with one relaxation time. Below, k is in the reciprocal axes of the conventional cell. The figures in these notes are only a guide, and aren't given as values.", "Electrons, whose edge lies at Γ: 0.49 mₑ along c, 0.62 along b and 1.51 normal to the bc plane, with a harmonic mean of 0.70. Within the layers the mass runs from 0.49 mₑ along c to 0.62 along b, with a harmonic mean of 0.55. Their density-of-states mass, that of one band with both spins which would hold as many carriers as all their valleys do, is 0.45 mₑ. At the edge's own wavevector, the next band of its spin lies 0.64 eV higher. Among the states within 0.1 eV of the edge, that vertical distance falls to about 0.48 eV. The other spin's edge lies about 0.24 eV higher.", "Holes, whose edge lies at the zone-boundary point k = (0.5, 0.5, 0): 1500 mₑ along c, 2200 along b and 7400 normal to the bc plane, with a harmonic mean of 2400. Within the layers the mass runs from 1500 mₑ along c to 2200 along b, with a harmonic mean of 1800. Their band comes within 0.02 eV of that edge at Γ, where the gap counts as direct. Their density-of-states mass, that of one band with both spins which would hold as many carriers as all their valleys do, is 44.8 mₑ. At the edge's own wavevector, the next band of its spin lies 0.01 eV lower. Among the states within 0.1 eV of the edge, that vertical distance falls to zero. The other spin's edge lies about 3.94 eV lower.", "These masses aren't settled, since they fail our usual checks: the holes' interpolated slopes are too far from the calculated ones.", "The remaining notes are on the crystal's structure and ground state.", "The magnetic order is undecided, since the lowest states are too close to rank with confidence.", "The gap depends on the order: in r²SCAN+rVV10 and on the same k-points, another state, with opposed spins and no net moment, has a gap that is 0.10 eV wider."]}, "run_times": {"this_property": ["r²SCAN+rVV10 single point with band energies, 9 runs (22 atoms, 64 k-points, spin-polarised): from 23 s (bands at 5 k-points) to 2.0 min (bands at 320 k-points) on 16 vCPUs (AMD EPYC), summing to 10 min.", "BoltzTraP2, band interpolation and Boltzmann transport (22 atoms, 17 bands, 351 irreducible k-points): 22 s on 4 vCPUs (AMD EPYC).", "Together these used 2.8 vCPU-hours."]}}